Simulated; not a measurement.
{"formula": "NaPmBr4", "space_group": "P2/m", "property": "effective masses", "method": {"name": "r²SCAN+rVV10 without spin–orbit coupling or phonons, as the bare bands' conductivity masses, averaged over each edge's carriers at 300 K", "program": "Our DFT code and BoltzTraP2 26.3.1", "known_error": "We have no test with 4f electrons in the core, and in our tests against HSE06 with spin–orbit coupling, r²SCAN's mean masses were 8% off for the electrons of 12 semiconductors and 13% off for the holes of nine, which were mostly too light."}, "notes": ["The layers lie in the bc plane.", "A carrier's mass is the harmonic mean over directions.", "The distance to the next band is the least at one k-point, among the states within 0.1 eV of the edge.", "Real 4f levels, which are left out, can lie within the gap, and then take the place of a band edge.", "Values are capped at 50 mₑ. A heavier mass is only rough, and the interpolation's noise can make it far too light.", "The remaining notes are on the crystal's structure and ground state.", "Pm is calculated as trivalent, with its 4f electrons held in the core, so their moment and levels are left out. Its PAW file is pslibrary's, regenerated with an added f projector that was set by agreement with VASP.", "The gap in r²SCAN+rVV10 is usually too narrow, but the 4f levels that are left out, above all Pr's and Tb's, can really lie inside a wide gap, and make the real one narrower still."], "structure": {"cell": {"a": 6.269, "b": 4.275, "c": 7.31, "beta": 91.72}, "sites": [["Na", "1a", 0, 0, 0], ["Pm", "1f", 0, 0.5, 0.5], ["Br", "2m", 0.2582, 0, 0.6611], ["Br", "2n", 0.2457, 0.5, 0.1817]], "relaxed_in": "r²SCAN+rVV10", "starting_structure": "a calculated one from the Alexandria database"}, "values": {"electron_mass_mₑ": 1.2, "electron_masses_by_direction_mₑ": {"along b": 0.43, "at 4° from the normal to the bc plane": 6.1, "at 4° from c": "over 50"}, "electron_mass_within_layers_mₑ": 0.85, "electron_density_of_states_mass_mₑ": 3.2, "effective_density_of_conduction_states_at_300_K_per_cm3": 1.4e+20, "conduction_bottom_at": "Γ", "distance_to_the_next_conduction_band_eV": 1.21, "hole_mass_mₑ": 1.4, "hole_masses_by_direction_mₑ": {"at 4° from the normal to the bc plane": 0.72, "along b": 2.6, "at 4° from c": 3.4}, "hole_mass_within_layers_mₑ": 2.9, "hole_density_of_states_mass_mₑ": 1.8, "effective_density_of_valence_states_at_300_K_per_cm3": 5.9e+19, "valence_top_at": "Γ", "distance_to_the_next_valence_band_eV": 0.12}, "ground_state": {"method": "r²SCAN+rVV10", "program": "our DFT code", "energy_above_hull_meV_per_atom": 60, "magnetic_order_without_4f_moments": "none"}, "notes_on_the_results": {"notes": ["Electrons, whose edge lies at Γ: 0.43 mₑ along b, 6.12 at 4° from the normal to the bc plane and 52 at 4° from c, with a harmonic mean of 1.19. Within the layers the mass runs from 0.43 mₑ along b to 51 along c, with a harmonic mean of 0.85. Their density-of-states mass, with all bands and valleys, is 3.18 mₑ. At the edge's own wavevector, the next band lies 1.36 eV higher. Among the states within 0.1 eV of the edge, that vertical distance falls to about 1.21 eV."]}, "run_times": {"this_property": ["Our DFT code, r²SCAN+rVV10 single point with band energies (6 atoms, 48 k-points, bands at 84 k-points): 21 s on 4 vCPUs (Intel Xeon).", "Our DFT code, r²SCAN+rVV10 single point with band energies, 4 runs (6 atoms, 48 k-points): from 6 s (bands at 254 k-points) to 13 s (bands at 288 k-points) on 16 vCPUs (Intel Xeon), summing to 36 s.", "BoltzTraP2, band interpolation and Boltzmann transport (6 atoms, 5 bands, 594 irreducible k-points): 9 s on 4 vCPUs (AMD EPYC).", "Together these used 12 vCPU-minutes."]}}